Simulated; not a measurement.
{"formula": "CsNbB2O6", "space_group": "Pmn2_1", "property": "point defect", "of": {"defect": "interstitial Cs"}, "method": {"name": "r²SCAN supercell at one k-point, searched from several starting structures in PBEsol, corrected for its size, and set against HSE06's band edges", "program": "VASP 6.6.1, with our DFT code for the band edges and the permittivity, and pydefect 0.10.1 for the correction"}, "notes": ["Charges from +1 to −1 were calculated, in a supercell of 80 atoms whose images lie 11.0 Å apart. There, at one mean-value k-point, away from Γ, VASP relaxed six defect structures with PBEsol, and then, with r²SCAN, the best at each charge that the defect held. A relaxation stops, often at its first step in the second functional, once it is predicted to gain under 4 meV more in the first or 8 meV in the second, and that gain is counted. One that runs out of steps may have up to 50 meV left. The size correction (after Kumagai and Oba) uses a static permittivity of 8.4 to 10.6 by axis.", "Only its likeliest places were calculated, so a lower one may have been missed.", "The remaining notes are on the crystal's structure and ground state.", "In a wide-gap oxide of Ti, V, Nb, Ta, Mo or W, the gap in r²SCAN is typically 0 to 15% below the measured edge of absorption, by our tests."], "caution": "Some of these results are doubtful; see the notes after them.", "structure": {"cell": {"a": 7.579, "b": 3.996, "c": 9.766}, "sites": [["Cs", "2a", 0, 0.0305, 0], ["Nb", "2a", 0, 0.3859, 0.3897], ["B", "4b", 0.1632, 0.5111, 0.678], ["O", "2a", 0, 0.5346, 0.7439], ["O", "2a", 0, 0.937, 0.3889], ["O", "4b", 0.1765, 0.4408, 0.5429], ["O", "4b", 0.191, 0.4346, 0.2551]], "relaxed_in": "r²SCAN", "starting_structure": "a measured one from the Crystallography Open Database"}, "values": {"stable_charges": null, "transition_levels": null, "formation_energy_with_fermi_level_at_valence_band_top_eV": null, "formation_energy_with_fermi_level_in_mid_gap_eV": null}, "ground_state": {"method": "r²SCAN", "program": "our DFT code", "energy_above_hull_meV_per_atom": 0, "magnetic_order": "none"}, "notes_on_the_results": {"notes": ["The band edges are HSE06's, by our DFT code, 4.8 eV apart. Aligned by the mean electrostatic potential, HSE06's valence-band top lies 0.74 eV below r²SCAN's, and its conduction-band bottom 0.27 eV above r²SCAN's, whose gap is 3.81 eV with the supercell's settings. Unless it is said below, a deep level stays put while those edges move, so its depth changes by that edge's shift.", "The defect's levels aren't settled, since at a charge of +1 the whole cell rearranged. Started from the same rearrangement, the perfect supercell gains nothing that matters in PBEsol, so the rearrangement is the defect's own, and reaches too far for this cell.", "These further numbers aren't settled. A state at a charge of +1 isn't counted, since the whole cell rearranged. r²SCAN has only that state, and so no level. The formation energy in mid-gap is then 0.15 eV, under the conditions of growth that favour the defect most."], "on_the_method": {"known_error": "This sort of defect wasn't checked systematically, but donors' levels deeper than 0.1 eV were 0.4 eV from measured ones on average, and anion vacancies' 0.6 eV; formation energies were 0.5 eV off for Schottky and Frenkel pairs, nearly all in halides, and a like calculation of neutral oxygen vacancies was 0.8 eV off."}}, "run_times": {"this_property": ["Our DFT code, r²SCAN single point (20 atoms, 36 k-points): 16 s on 4 vCPUs (Intel Xeon).", "Our DFT code, HSE06 single point with band energies (20 atoms, 20 k-points, bands at 4 k-points): 45 s on 16 vCPUs (AMD EPYC).", "Our DFT code, r²SCAN single point with band energies (20 atoms, 72 k-points, bands at 4 k-points): 23 s on 4 vCPUs (AMD EPYC).", "Our DFT code, r²SCAN DFPT Γ-point phonons, permittivity and Born charges with their ground state (20 atoms, 36 k-points, further k-points of its own for the field's response): 57 s on 16 vCPUs (AMD EPYC).", "pydefect, finite-size charge corrections, 7 runs: 2 to 3 s each on 4 vCPUs, summing to 15 s.", "Its runs, timed or not, include those on the perfect crystal, and any on an element, but not those behind its hull of competing phases."]}}